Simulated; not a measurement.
{"formula": "WTcIr2", "space_group": "Cmcm", "property": "electric field gradients and quadrupole couplings", "method": {"name": "r²SCAN", "program": "dft", "known_error": "These runs use's own PAW data, which differ from the ground state's."}, "notes": ["The gradients are for atoms at rest. Vzz is the tensor's principal value of largest size. A coupling is the size of eQVzz/h, for the isotope's tabulated quadrupole moment Q (Stone, IAEA, INDC(NDS)-0833, 2021).", "Spin–orbit coupling is left out, which can move the gradients at and beside W and Ir. In our tests it moved some heavy elements' by next to nothing, and Bi's in Bi₂Se₃ by over half.", "We haven't compared a gradient at W with measurement, so the known error doesn't cover it."], "caution": "Some of these results are doubtful; see the notes after them.", "structure": {"cell": {"a": 5.476, "b": 9.612, "c": 4.392}, "sites": [["W", "4c", 0, 0.1674, 0.25], ["Tc", "4c", 0, 0.6661, 0.25], ["Ir", "8g", 0.2483, 0.4146, 0.25]], "relaxed_in": "r²SCAN", "starting_structure": "a guess, made by putting other elements into another crystal's structure, and relaxing or resizing it with learned potentials"}, "values": {"sites": {"W": {"Vzz_1e21_V_per_m2": -9.91, "asymmetry": 0.27}, "Tc": {"Vzz_1e21_V_per_m2": -5.29, "asymmetry": 0.51, "isotope": "99Tc", "quadrupole_coupling_size_MHz": 16.5, "highest_NQR_line_MHz": 2.69}, "Ir": {"Vzz_1e21_V_per_m2": -7.83, "asymmetry": 0.6, "Vzz_axis": "along c", "isotope": "191Ir", "quadrupole_coupling_size_MHz": 155, "highest_NQR_line_MHz": 81.8}}}, "ground_state": {"method": "r²SCAN", "program": "dft", "energy_above_hull_meV_per_atom": 0, "magnetic_order": "none"}, "notes_on_the_results": {"notes": ["By Löwdin's projections in the DFT code, Ir's d orbitals hold 7.85 electrons, and dxy + dx²−y² − (dxz + dyz)/2 − dz² is +0.01, with z along the axis of Vzz. These counts move charge from anions to cations, so they compare only between sites with like neighbours, and to about 0.03 electron. A positive imbalance makes Vzz more positive, but uneven p orbitals, which aren't counted, often outweigh it.", "The gradient at Ir is less sure than the known error says.", "At W and Tc, a coarser mesh of k-points may change the gradient by up to a quarter, or by 0.04 × 10²¹ V/m² where it is small.", "The remaining notes are on the crystal's structure and ground state.", "Learned potentials relaxed some other structures of this formula and put them higher, and DFT didn't calculate them, so one may still be lower."]}, "run_times": {"this_property": ["r²SCAN single point with electric field gradients (8 atoms, 3,510 k-points): 7.5 min on 4 vCPUs (Intel Xeon).", "r²SCAN single point with electric field gradients on a coarser k-mesh as a check (8 atoms, 1,728 k-points): 67 s on 4 vCPUs (Intel Xeon).", "r²SCAN single point (8 atoms, 768 k-points): 54 s on 4 vCPUs (Intel Xeon).", "Together these used 38 vCPU-minutes."]}}